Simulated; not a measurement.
{"formula": "Na4CoIr3S8", "space_group": "R-3m", "property": "effective masses", "method": {"name": "r²SCAN without spin–orbit coupling or phonons, as the bare bands' conductivity masses, averaged over each edge's carriers at 300 K", "program": "The DFT code and BoltzTraP2 26.3.1", "known_error": "We have no test on the edges of a gap that may lie between d levels, whose masses depend strongly on the functional."}, "notes": ["A carrier's mass is the harmonic mean over directions.", "The distance to the next band is the least at one k-point, among the states within 0.1 eV of the edge.", "Spin–orbit coupling on its heavy atoms can change the masses markedly.", "The calculated cell is nearly 4 copies of a smaller one. That folds the bands, so the next band can be the same one, brought from another wavevector."], "caution": "Some of these results are doubtful; see the notes after them.", "values": {"electron_mass_mₑ": 0.76, "electron_masses_by_direction_mₑ": {"in the ab plane": 0.69, "along c": 0.98}, "electron_density_of_states_mass_mₑ": 1.7, "effective_density_of_conduction_states_at_300_K_per_cm3": 5.8e+19, "distance_to_the_next_conduction_band_eV": 0.51, "hole_mass_mₑ": 1.5, "hole_masses_by_direction_mₑ": {"in the ab plane": 1.6, "along c": 1.4}, "hole_density_of_states_mass_mₑ": 5.1, "effective_density_of_valence_states_at_300_K_per_cm3": 2.9e+20, "distance_to_the_next_valence_band_eV": 0.16}, "structure": {"cell": {"a": 7.19, "c": 18.648}, "sites": [["Na", "3a", 0, 0, 0], ["Na", "9e", 0.5, 0, 0], ["Co", "3b", 0, 0, 0.5], ["Ir", "9d", 0.5, 0, 0.5], ["S", "6c", 0, 0, 0.2297], ["S", "18h", 0.1625, 0.8375, 0.5622]], "relaxed_in": "r²SCAN", "starting_structure": "a calculated one from the Alexandria database"}, "ground_state": {"method": "r²SCAN", "program": "dft", "energy_above_hull_meV_per_atom": 19, "magnetic_order": "none"}, "notes_on_the_results": {"notes": ["The gap of these bands, 0.78 eV, is well under HSE06's with spin–orbit coupling, 1.64, but HSE06 can overstate the gaps of such compounds, so either may be the nearer.", "The remaining notes are on the crystal's structure and ground state.", "At its size, the gap in r²SCAN is typically 20 to 40% too narrow, by our tests, and can be under half the real one."]}, "run_times": {"this_property": ["r²SCAN single point with band energies, 2 runs (16 atoms, 108 k-points): 15 s (bands at 1 k-point) and 22 s (bands at 32 k-points) on 4 vCPUs (Intel Xeon).", "r²SCAN single point with band energies, 4 runs (16 atoms, 108 k-points): from 10 s (bands at 175 k-points) to 51 s (bands at 320 k-points) on 16 vCPUs, summing to 1.9 min.", "BoltzTraP2, band interpolation and Boltzmann transport (16 atoms, 6 bands, 435 irreducible k-points): 4 s on 4 vCPUs (Intel Xeon).", "Together these used 33 vCPU-minutes."]}}